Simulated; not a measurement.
{"film": "amorphous InGaZnO₄ of low density (5.53 g/cm³)", "defect": "one added H", "method": "Plane-wave PAW DFT in VASP 6.6.1, with the potentials In_d, Ga_d_GW, Zn, O and H, at 450 eV, in a periodic amorphous cell of about 72 metal atoms, made self-consistent at the one k-point (¼, ¼, ¼). Each run begins with a rough one in PBEsol, which in a charged cell gives a BRMIX warning, as it starts from neutral atoms. Every run is a single point at a structure that r²SCAN relaxed in our DFT code, in a cell that a learned potential had quenched. A defect's structure is a minimum from a search about one site. It needn't be the lowest there, nor its charge the stable one. The cell has one defect for about 100 O, and a uniform background cancels any charge. Its O are matched to the perfect film's by the least movement, which also names any vacant site, and a distance from the defect is from the nearest of that site and its H. r²SCAN and LAK are meta-GGAs, and HSE06 is a screened hybrid. A quadrupole coupling, as NMR sees it, is C_Q = eQV_zz/h, where V_zz is the largest principal value in size of the electric field gradient at the nucleus, with the atoms at rest and no spin. η is that tensor's asymmetry, from 0 to 1, and near 1 the sign of C_Q means little. Q is 2.85783 for ²H, −25.58 for ¹⁷O, 772 for ¹¹⁵In, 107 for ⁷¹Ga and 122 for ⁶⁷Zn, in mb (Pyykkö, Mol. Phys. 116, 1328, 2018), the last good to 8%. The cores are frozen, so their polarisation is left out. The atoms described are any H, any hydroxyl's O, the nearest metal to any H on metal and, where electrons are trapped, the nearby metal or pair of metals whose spheres gain most s electrons in r²SCAN. Beside an H, those must also match the metals that hold the electrons in our DFT code. If that leaves no O or no metal, the most changed one is added, which is that within 4 Å whose 1s level the defect moves most, up or down. In, Ga and Zn count as bonded to O within 2.65, 2.35 and 2.5 Å, and to H within 2.45, 2.2 and 2.25, and H to O within 1.3.", "film's_making": "The film is modelled by 8 cubic, periodic and stoichiometric cells of 168 atoms, with no surface and no hydrogen of their own. A learned potential cooled each from a melt, at 10 K/ps from 1,900 to 700 K, in a swollen box that it then released, which left it less dense, with wider voids. r²SCAN relaxed the cells to zero pressure, though a cube keeps a shear stress of about 1 GPa, and aged them: it put a vacancy (neutral, and +2) or a proton at each O, or a hydride beside each metal atom, relaxed, undid that and relaxed again, and kept any form that was over 0.04 eV lower with no O–O or metal–metal bond. A wider search can still find lower ones. A sputtered or ALD film isn't made so, and its structure may differ.", "known_errors": "Against PySCF's r²SCAN with all electrons in 11 small molecules, the gradients at In, Ga and Zn were on average 10 to 12% too small with the usual potentials, and 2 to 4% with semicore ones, which free the next s and p shells. With either they were about 4% too small at O, and 3% too large at H. In four cells of amorphous InGaZnO₄, semicore potentials raised In's by 10%, Ga's by 9% and Zn's by 4%. No value here is corrected for that. In five defects' cells with the usual potentials, a cutoff of 600 eV or four k-points moved an element's in r²SCAN by under 1% on average. No larger cell was tried, and no second code has repeated a film.", "lab_check": "Against seven measured couplings of Zn, Ga and O in crystalline oxides and hydroxides, r²SCAN's median miss was 20%, which misses our bar of 15%, LAK's 20% and HSE06's 18%. r²SCAN's were 20 to 26% too small at three Ga, 43% at the one Zn, and up to 17% too large at three O. With semicore potentials, which we tried afterwards, its median miss was 18%. We found none at In or H, or in a film.", "series": "Quadrupole couplings: added H atoms in amorphous InGaZnO₄ of low density (5.53 g/cm³)", "cell": {"name": "cell 1, site 158", "atoms_with_no_defect": "In24 Ga24 Zn24 O96", "side_Å": 13.11, "film's_density_g/cm³": 5.53}, "charge": "−1", "hydrogen_is": "H on metal", "atoms_within_4_Å_of_the_defect_or_described_below,_by_their_numbers_in_this_cell,_xyz_in_Å": "H 168: 0.00 0.00 0.00; Zn 61: 0.85 -1.47 0.46; In 8: -1.41 1.24 -0.52; O 122: 1.26 -1.67 -1.57; O 102: -0.06 -1.26 2.33; Ga 33: 0.33 -0.45 -2.59; O 80: -2.61 -0.31 0.40; Zn 62: -1.70 -0.14 2.12; O 135: 2.71 -0.61 0.40; O 90: -1.25 0.41 -2.53; O 95: 0.02 2.77 -0.92; O 113: 1.77 0.77 -2.40; O 164: -1.55 1.86 1.90; Ga 36: 3.01 -0.52 -1.46; In 12: 2.12 2.60 -1.26; O 149: 1.21 -3.42 0.44; Ga 39: 1.40 -0.78 3.36; Ga 35: 3.40 0.80 1.36; O 111: 2.85 2.41 0.73; O 140: 2.49 0.66 2.98", "about_this_form": ["This form came from a search for H on metal, which usually isn't the lowest at this charge: in r²SCAN a hydroxyl beside a metal–metal bond is often lower."], "nuclei": [{"nucleus": "²H of atom 168", "is": "an H on metal", "neighbours_(and_how_many_O_each_metal_has)": "Zn at 1.75 Å (4 O), In at 1.95 Å (5 O); nearest O at 2.62 and 2.65 Å", "C_Q_MHz": {"r²SCAN": 0.06, "LAK": 0.062, "HSE06": 0.063}, "η": {"r²SCAN": 0.1, "LAK": 0.12, "HSE06": 0.09}}, {"nucleus": "¹⁷O of atom 164", "is": "the most changed O within 4 Å", "neighbours_(and_how_many_O_each_metal_has)": "Ga at 1.87 Å (4 O), Zn at 2.02 Å (4 O), In at 2.24 Å (6 O), In at 2.50 Å (5 O)", "from_the_defect_Å": 3.08, "in_the_perfect_film": "Ga at 1.84 Å (4 O), Zn at 1.94 Å (4 O), In at 2.16 Å (5 O)", "moved_from_there_Å": 0.34, "in_the_perfect_film_in_r²SCAN": {"C_Q_MHz": 4.56, "η": 0.13}, "C_Q_MHz": {"r²SCAN": 3.27, "LAK": 3.07, "HSE06": 3.43}, "η": {"r²SCAN": 0.24, "LAK": 0.2, "HSE06": 0.25}}, {"nucleus": "⁶⁷Zn of atom 61", "is": "the nearest metal to an H on metal", "neighbours": "O at 1.98, 2.05, 2.08 and 2.09 Å; H at 1.75 Å; nearest metal Ga at 3.03 Å", "from_the_defect_Å": 1.75, "in_the_perfect_film": "O at 1.92, 1.98, 1.98 and 1.99 Å; nearest metal Ga at 2.92 Å", "moved_from_there_Å": 0.3, "in_the_perfect_film_in_r²SCAN": {"C_Q_MHz": 25.7, "η": 0.04}, "C_Q_MHz": {"r²SCAN": 19.0, "LAK": 19.6, "HSE06": 19.4}, "η": {"r²SCAN": 0.4, "LAK": 0.4, "HSE06": 0.43}}], "other_atoms_within_4_Å": {"columns": "the atom (and its neighbours), its distance from the defect in Å, C_Q in MHz in the perfect film in r²SCAN, the same here in r²SCAN, LAK and HSE06, and η here in r²SCAN", "rows": ["In 8 (5 O and 1 H, was 6 O) 1.95 -169 202 200 212 0.48", "O 122 (InGa2Zn) 2.62 -2.98 -2.72 2.70 -2.85 0.98", "O 102 (GaZn3) 2.65 -1.25 1.48 1.41 1.59 0.97", "Ga 33 (4 O) 2.65 -22.5 -23.0 -23.1 -24.2 0.54", "O 80 (In2Zn) 2.66 5.77 3.91 3.67 4.02 0.89", "Zn 62 (4 O) 2.72 12.7 -12.4 -12.4 -12.7 0.27", "O 135 (Ga2Zn) 2.81 4.78 4.21 3.98 4.38 0.51", "O 90 (InGaZn) 2.86 5.53 5.30 4.86 5.49 0.81", "O 95 (In2Zn2) 2.92 -3.99 -2.99 -2.80 -3.20 0.31", "O 113 (InGa2Zn) 3.08 2.32 2.30 2.15 2.41 0.10", "Ga 36 (5 O) 3.38 -20.7 -20.4 -20.6 -21.2 0.84", "In 12 (6 O) 3.59 -158 -198 -195 -208 0.43", "O 149 (InGaZn) 3.65 4.20 4.36 3.93 4.58 0.54", "Ga 39 (4 O) 3.72 12.8 14.8 14.7 15.2 0.42", "Ga 35 (4 O) 3.75 12.6 12.1 12.3 12.6 0.18", "O 111 (InGa2) 3.80 4.49 4.75 4.46 4.89 0.31", "O 140 (Ga3) 3.94 4.99 4.90 4.53 5.09 0.23"]}, "run_times": ["r²SCAN ground state, with core levels and field gradients, in VASP, 2 runs (168 to 169 atoms): 438 to 1,008 s each on 16 vCPUs (AMD EPYC).", "LAK ground state, with core levels and field gradients, in VASP (169 atoms): 1,009 s on 16 vCPUs (AMD EPYC).", "HSE06 ground state, with core levels and field gradients, in VASP (169 atoms): 1,963 s on 16 vCPUs (Intel Xeon)."]}